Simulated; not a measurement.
{"series": "The superlattice intrinsic stacking fault on (1 1 1), with a shift of 1/3[-1 -1 2] in L1₂ Cu3Au, by normal strain", "what_changes": "the normal strain", "about": "These values are gathered from the members' own records, and the series may have further members that aren't given here. A pair of members is compared in the methods that have both. The methods disagree on it if two put it in opposite orders, each by more than any stated margin, and it's otherwise too close to tell if one is within that margin. Signs are counted likewise. A percentage is null where the mean size is within the margin. Agreement between methods doesn't show that they're right.", "quantities": [{"quantity": "the fault's energy, in mJ/m²", "methods_and_checks": [{"for": ["−3% of normal strain", "+3% of normal strain"], "about": "r²SCAN relaxed a member in the DFT code, with plane waves and PAW, and any other functional is a single point on that structure, scaled to its own volume but for HSE06 and TASK. The strain lies along the normal, with the plane's lattice held, and the crystal free to shear. Every functional's energy is at r²SCAN's constant normal stress, and counts the work done against that, which is most of the strain's effect, so their agreement on it says little. This method missed its check against measurements. On 15 faults in eight ordered metals the median error was 41% (57 mJ/m²), 13 were too high, seven of them twofold or more, and only 52 of 75 pairs were in the right order. The effect of strain or of carriers hasn't been checked against measurements."}, {"for": ["none"], "about": "r²SCAN relaxed a member in the DFT code, with plane waves and PAW, and any other functional is a single point on that structure, scaled to its own volume but for HSE06 and TASK. This method missed its check against measurements. On 15 faults in eight ordered metals the median error was 41% (57 mJ/m²), 13 were too high, seven of them twofold or more, and only 52 of 75 pairs were in the right order."}], "members": [{"member": "−3% of normal strain", "r2SCAN": 72.6, "PBEsol": 86.1, "RPBE": 66.5, "LDA": 90.9}, {"member": "none", "r2SCAN": 57.5, "PBEsol": 69.0, "RPBE": 48.3, "LDA": 75.4}, {"member": "+3% of normal strain", "r2SCAN": 38.4, "PBEsol": 47.4, "RPBE": 26.9, "LDA": 54.2}], "agreement": {"margin": 2.0, "all methods": {"on_each_member's_sign": {"agree": 3, "disagree": 0}, "on_each_pair's_order": {"agree": 3, "disagree": 0}}, "PBEsol against r2SCAN": {"on_each_member's_sign": {"agree": 3, "disagree": 0}, "on_each_pair's_order": {"agree": 3, "disagree": 0}, "mean_difference": 11.3, "mean_absolute_difference_as_percent_of_the_mean_size": 20.2, "mean_absolute_difference_in_changes_between_members_as_percent_of_their_mean_size": 13.2}, "RPBE against r2SCAN": {"on_each_member's_sign": {"agree": 3, "disagree": 0}, "on_each_pair's_order": {"agree": 3, "disagree": 0}, "mean_difference": -8.93, "mean_absolute_difference_as_percent_of_the_mean_size": 15.9, "mean_absolute_difference_in_changes_between_members_as_percent_of_their_mean_size": 15.8}, "LDA against r2SCAN": {"on_each_member's_sign": {"agree": 3, "disagree": 0}, "on_each_pair's_order": {"agree": 3, "disagree": 0}, "mean_difference": 17.3, "mean_absolute_difference_as_percent_of_the_mean_size": 30.9, "mean_absolute_difference_in_changes_between_members_as_percent_of_their_mean_size": 7.3}}}]}